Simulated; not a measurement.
{"fragment": "Ir(CH2CHCH2)(CH2CCH2)", "formula": "IrC6H9", "face": "Ir(211)", "about": "Part of a network of reactions for the thermal atomic layer deposition of Ir on itself. The slab was cut from the crystal at rev-vdW-DF2's lattice (a = 3.859 Å), and is 8.5 Å thick, with its lowest 50% of atoms held. It has (111) terraces three atoms wide, between (100) steps. In rev-vdW-DF2's tests of this slab with Cl, CO and an adatom, a finer k-mesh than the energies' moved an energy of adsorption by up to 0.008 eV (0.4%), a wider cell (where the site was the same) by 0.009 eV (0.5%), and more held layers by 0.02 eV (1.2%), where the percentages are of those energies' mean size.", "method": "Plane-wave PAW DFT. rev-vdW-DF2 made the structures and vibrations, from starts that learned potentials proposed, and r²SCAN+rVV10, optB88-vdW and RPBE are single points on those structures. optB88-vdW is close kin to rev-vdW-DF2, so their agreement shows little, and RPBE has no dispersion, so it binds large fragments too weakly. A star marks what is adsorbed. Each fragment is alone in its cell on a clean face, where a film that grows is crowded and rough. Energies are electronic, with no zero-point energy unless they say so. The slab is Ir72, with its lowest 36 atoms held, in a cell of 1.09 nm² by 25 Å, with a dipole correction. Its k-mesh is 2×2 shifted for structures and 3×3 shifted for energies, which are extrapolated from a Gaussian smearing of 0.2 eV. Each energy had a search for lower electronic states. rev-vdW-DF2's also tested for a magnet, and the other methods have spin only where it found one. Free molecules and solids were relaxed in rev-vdW-DF2 too, in cells and meshes of their own, and each method has one cutoff for them and the slab. Atoms count as bonded within 1.22 times the sum of their covalent radii plus 0.1 Å, and hollows of different stacking aren't told apart. Wavenumbers are with the slab held still, so by the reduced mass the stretch of a bond to one of its atoms is too low, by up to about half where that atom is much the lighter.", "search": "The learned potential PET-MAD relaxed 112 starts, which were made by docking it at random sites. It then tried 96 changes to the lowest. Another learned potential relaxed 144 more starts. DFT relaxed 5 of the proposed structures.", "known_errors": ["Against 9 binding energies of H, O and small molecules on Ru, Rh and Ir, derived from measurements, the mean absolute error was 0.33 eV (29% of the mean size) in rev-vdW-DF2, 0.49 (43%) in r²SCAN+rVV10, 0.33 (29%) in optB88-vdW and 0.29 (25%) in RPBE. In rev-vdW-DF2, all of them were too strong. RPBE's error is mostly that of NH₃ and two alkanes, which it binds too weakly or not at all. In rev-vdW-DF2, 7 differences between them of over 0.2 eV (0.61 on average) were 25% off, and 100% had the right sign. So rev-vdW-DF2 missed our pass mark (0.2 eV and 25%, with differences under 50% off and 85% right in sign). Trends between faces are barely tested. No measured case had a halogen, a precursor or a large ligand, or was on Mo or a compound.", "In all 26 whole reactions that were checked against tabulated enthalpies (of metal halides, carbonyls and RuO₄), all four methods put the way from the gaseous precursor to the film too far uphill, by a mean 1.6 to 1.9 eV a molecule (47% to 57% of the mean size). Their spread doesn't show this error, and how it's shared among the steps is unknown.", "A random 75 early fragments were searched again, about three times as hard and from another seed. In rev-vdW-DF2 that found a state over 0.1 eV lower (3% of a mean formation energy) in 6 of them, by at most 0.8 eV. The larger ones among them had had about 50 to 65 starts on PET-MAD, where later ones have 112."], "first_starts_that_became_something_else_on_PET-MAD": {"Ir(CH2CCH2)(CH2CHCH)* + H*": 3, "IrH(CH2CCH2)2*": 1, "IrH(CH2CCH2)(CH2CHCH)*": 1, "Ir(CH2CCH2)* + CH2CHCH2*": 1, "others": 3}, "formation_energy_eV": {"reaction": "Ir(solid) + 6 CH4(g) → Ir(CH2CHCH2)(CH2CCH2)* + 7.5 H2(g)", "rev-vdW-DF2": 3.4, "r²SCAN+rVV10": 3.61, "optB88-vdW": 3.49, "RPBE": 5.61, "range": "2.21 eV, 55% of their mean size (0.21 eV without RPBE)", "signs": "agree"}, "in_rev-vdW-DF2": {"bonded": "Ir to 5 Ir; C to 2 Ir (×2); C to 1 Ir", "bonds_to_the_slab_Å": {"Ir1–Ir(s)": [2.65, 2.67, 2.71, 2.71, 2.79], "C2–Ir(s)": [2.12, 2.5], "C10–Ir(s)": [2.17], "C13–Ir(s)": [2.01, 2.23]}, "own_bonds_Å": {"C2–H3": 1.16, "Ir1–C5": 2.22, "C2–C5": 1.49, "Ir1–C7": 2.14, "C5–C7": 1.43, "C10–C13": 1.43, "Ir1–C14": 2.18, "C13–C14": 1.48}, "bader_charge_e": -0.23, "bader_charges_e": {"Ir1": 0.23, "C2": -0.18, "C5": -0.07, "C7": -0.1, "C10": -0.11, "C13": -0.22, "C14": -0.11}, "work_function_eV": {"clean": 5.53, "with_it": 4.57}, "d_band_centre_of_the_bonded_atoms_when_clean_eV": -2.05, "largest_move_of_a_slab_atom_Å": 0.13, "wavenumbers_cm-1": "78 87 98 121 148 162 186 211 251 330 376 407 413 448 449 509 546 625 656 703 745 855 882 898 904 938 964 966 1019 1090 1119 1144 1188 1264 1289 1349 1370 1413 1441 2304 2870 2968 2981 2988 2998 3027 3065 3078", "poses_and_their_eV_above_it_on_the_structures_mesh": [["Ir to 5 Ir; C to 2 Ir (×2); C to 1 Ir", 0.0], ["Ir to 5 Ir; C to 2 Ir; C to 1 Ir", 0.33], ["Ir to 5 Ir; C to 1 Ir (×3); C to 2 Ir", 0.35], ["Ir to 5 Ir; C to 1 Ir (×4)", 0.39], ["Ir to 5 Ir; C to 2 Ir (×2); H to 1 Ir; C to 1 Ir", 0.41]], "structure_Å": "Ir1 0.00 0.00 0.91; C2 -2.91 0.37 1.80; H3 -3.75 1.17 1.82; H4 -3.20 -0.37 2.56; C5 -1.59 1.03 2.06; H6 -1.52 2.09 1.80; C7 -0.61 0.45 2.91; H8 0.13 1.10 3.40; H9 -0.86 -0.45 3.47; C10 1.29 -3.95 2.19; H11 0.51 -4.69 2.38; H12 2.11 -3.95 2.92; C13 0.97 -2.71 1.55; C14 1.40 -1.34 1.91; H15 2.36 -1.04 1.46; H16 1.43 -1.18 3.00; Ir(s) -1.01 1.02 -1.39; Ir(s) 1.11 -0.72 -1.38; Ir(s) 1.43 1.83 -0.62; Ir(s) -0.37 -2.51 0.08; Ir(s) -2.46 -0.78 0.07; Ir(s) -4.57 0.98 0.03; Ir(s) 1.81 -4.18 0.09"}, "run_times": ["a search for a fragment's poses with the learned potential PET-MAD (88 atoms): 1,220 s on 16 vCPUs (AMD EPYC).", "relaxations with a learned potential, and not DFT (88 atoms): 32 s on one shared H100.", "rev-vdW-DF2 relaxation of a slab, 6 runs (72 to 88 atoms): 37 to 998 s each on 16 vCPUs (AMD EPYC, Intel Xeon).", "rev-vdW-DF2 single point on a slab, with a search for lower electronic states, 3 runs (72 to 88 atoms): 23 to 747 s each on 16 vCPUs (AMD EPYC).", "r²SCAN+rVV10 single point on a slab, with a search for lower electronic states, 2 runs (72 to 88 atoms): 120 to 233 s each on 16 vCPUs (AMD EPYC).", "optB88-vdW single point on a slab, with a search for lower electronic states, 2 runs (72 to 88 atoms): 48 to 94 s each on 16 vCPUs (AMD EPYC).", "RPBE single point on a slab, with a search for lower electronic states, 2 runs (72 to 88 atoms): 37 to 189 s each on 16 vCPUs (AMD EPYC, Intel Xeon).", "rev-vdW-DF2 force constants of an adsorbate by finite differences in the DFT code, 3 runs (88 atoms): 612 to 2,263 s each on 16 vCPUs (AMD EPYC, Intel Xeon)."]}